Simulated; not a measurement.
{"formula": "PuIr2", "space_group": "Fd-3m", "property": "plasma frequency and Fermi velocity", "method": {"name": "r²SCAN", "program": "The DFT code and BoltzTraP2 26.3.1", "known_error": "In our tests on 28 metals, its plasma frequencies missed the measured ones by 13% in the median and were mostly too high, most of all in the magnets Fe and FeSn, at 1.7 and 2.6 times the measured."}, "notes": ["BoltzTraP2 interpolated the bands from 5538 irreducible k-points. The sums over the Fermi surface are at 300 K, without spin–orbit coupling, averaged over magnetic domains. The plasma frequency is Drude's, unscreened. All electrons are taken to have one mean free path λ, which isn't calculated. Correlations that make electrons heavier are left out.", "In reality an actinide's 5f bands are much changed by spin–orbit coupling and by correlation, which are left out, so these figures are only a rough guide wherever those bands reach the Fermi level.", "These are the figures of the magnetic order that is given, and can change much with that order.", "The remaining notes are on the crystal's structure and ground state.", "A partly filled 5f shell has several states in r²SCAN, and a calculation can end in one that is up to 0.1 eV per atom above the lowest, with another gap and another ranking of the magnetic orders. In our tests, r²SCAN's volumes for metals with moments on plutonium ran from 6% too small to 10% too large.", "The ground state's moments on plutonium are the spins alone, without the orbital moments that spin–orbit coupling brings. The real moments on plutonium, and their order, may be quite different, and in many such metals they vanish.", "DFT can miss strong correlation in the 5f bands of plutonium, so the real states at the Fermi level may be quite different.", "r²SCAN can give a metal moments that are too large, or that the real one lacks, and can choose the wrong order."], "caution": "The crystal's structure or ground state is in some doubt; see the notes after the results.", "structure": {"origin_choice": 2, "cell": {"a": 7.562}, "sites": [["Pu", "8a", 0.125, 0.125, 0.125], ["Ir", "16d", 0.5, 0.5, 0.5]], "relaxed_in": "r²SCAN", "starting_structure": "a measured one from the Crystallography Open Database"}, "values": {"plasma_frequency_eV": 1.74, "rms_fermi_velocity_1e5_m_per_s": 1.4, "resistivity_times_mean_free_path_1e-16_ohm_m2": 25.9}, "ground_state": {"method": "r²SCAN", "program": "dft", "energy_above_hull_meV_per_atom": 0, "magnetic_order": "antiferromagnetic"}, "notes_on_the_results": {"notes": ["On their own k-mesh, these sums have 1.06 states per eV and atom at the Fermi level.", "The remaining notes are on the crystal's structure and ground state.", "In its magnetic order, a distortion strains the crystal by up to 0.6%, which is averaged out in the structure that is given."]}, "run_times": {"this_property": ["r²SCAN single point with band energies, 29 runs (12 atoms, 500 k-points, spin-polarised): from 43 s (bands at 48 k-points) to 1.7 min (bands at 359 k-points) on 16 vCPUs (AMD EPYC), summing to 40 min.", "BoltzTraP2, band interpolation and Boltzmann transport, 5 runs (12 atoms): from 7 s (26 bands, 48 irreducible k-points) to 28 s (28 bands, 1,794 irreducible k-points) on 4 vCPUs (AMD EPYC), summing to 70 s.", "BoltzTraP2, band interpolation and Boltzmann transport (12 atoms, 28 bands, 5,538 irreducible k-points): 6.9 min on 32 vCPUs (AMD EPYC).", "Together these used 14 vCPU-hours."]}}